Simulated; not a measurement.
{"formula": "Mg2MnSe3", "space_group": "Imm2", "property": "electronic permittivity and Born charges", "method": {"name": "HSE06 perturbation theory, with the ions held, on the structure from r²SCAN+rVV10, in its magnetic order and averaged over that order's domains", "program": "dft", "known_error": "In our tests of HSE06 on 15 magnetic insulators, beside four in which it gave no value or didn't finish, the electronic permittivity was typically 6% from the measured one, and no crystal's mean error was much over 10%, except in two compounds of Eu, whose values were 20 and 51% too high."}, "notes": ["The indices and the reflectance, at normal incidence, hold well below the gap and above the vibrations, and the polarisability is by Clausius and Mossotti's relation. A single permittivity is a mean over directions, and the single index and the reflectance follow from the mean electronic permittivity. The principal indices are listed lowest first, and the birefringence is their spread.", "Tensors have x along a and y in the plane of a and b, and a Born tensor is that of the atom at its site's listed position, with a row for each direction of the field. An element's sites are numbered in the structure's order.", "The structure's stability wasn't tested in HSE06.", "The remaining notes are on the crystal's structure and ground state.", "Without a U, the gap in r²SCAN+rVV10 of a compound with moments on an open d shell can be several times too narrow.", "r²SCAN+rVV10 can choose the wrong magnetic order, or give one to a crystal that really has none."], "caution": "Some of these results are doubtful; see the notes after them.", "values": {"electronic_permittivity": 4.58, "refractive_index": 2.14, "principal_refractive_indices": [2.135, 2.138, 2.147], "birefringence": 0.012, "reflectance_below_the_gap": 0.132, "electronic_polarisability_Å3_per_formula_unit": 20.0, "electronic_permittivity_tensor": [[4.61, 0, 0], [0, 4.57, 0], [0, 0, 4.56]], "born_charges_e": [{"site": "Mg", "mean": 1.93, "tensor": [[1.88, 0, 0], [0, 1.93, -0.08], [0, 0.08, 1.97]]}, {"site": "Mn", "mean": 1.83, "tensor": [[1.93, 0, 0], [0, 1.83, 0], [0, 0, 1.73]]}, {"site": "Se1", "mean": -1.9, "tensor": [[-2.07, 0, 0], [0, -1.74, 0], [0, 0, -1.88]]}, {"site": "Se2", "mean": -1.9, "tensor": [[-1.81, 0, 0], [0, -1.97, -0.09], [0, -0.07, -1.9]]}]}, "structure": {"cell": {"a": 4.164, "b": 12.519, "c": 5.9}, "sites": [["Mg", "4d", 0, 0.3338, 0], ["Mn", "2a", 0, 0, -0.0005], ["Se", "2b", 0, 0.5, 0.2555], ["Se", "4d", 0, 0.1653, 0.2475]], "relaxed_in": "r²SCAN+rVV10", "starting_structure": "a calculated one from the Alexandria database"}, "ground_state": {"method": "r²SCAN+rVV10", "program": "dft", "energy_above_hull_meV_per_atom": 32, "magnetic_order": "antiferromagnetic"}, "notes_on_the_results": {"notes": ["Those differ slightly, which adds to the error of any difference between the runs, and can by itself fail a check.", "The field's k-mesh was a little too coarse. So HSE06's response is corrected by half of the change that PBEsol+U shows from that mesh to a converged one, since HSE06's electronic permittivity changed by about that share in our tests. Uncorrected, the mean electronic permittivity is 4.50."]}, "run_times": {"this_property": ["HSE06 single point (12 atoms, 15 k-points, spin-polarised): 22 s on 16 vCPUs (Intel Xeon).", "HSE06 DFPT permittivity and Born charges with their ground state (12 atoms, 15 k-points, spin-polarised): 44 min on 32 vCPUs (AMD EPYC).", "PBEsol+U single point (12 atoms, 36 k-points, spin-polarised): 17 s on 4 vCPUs (AMD EPYC).", "PBEsol+U single point (12 atoms, 147 k-points, spin-polarised): 15 s on 16 vCPUs (Intel Xeon).", "PBEsol+U single point with band energies, 2 runs (12 atoms, 147 k-points, spin-polarised): 23 s (bands at 20 k-points) and 30 s (bands at 87 k-points) on 16 vCPUs (Intel Xeon).", "PBEsol+U DFPT permittivity and Born charges with their ground state (12 atoms, 15 k-points, spin-polarised): 71 s on 16 vCPUs (Intel Xeon).", "PBEsol+U DFPT permittivity and Born charges with their ground state (12 atoms, 50 k-points, further k-points of its own for the field's response, spin-polarised): 59 s on 16 vCPUs (Intel Xeon).", "Together these used 24 vCPU-hours."]}}